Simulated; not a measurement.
{"formula": "Sc5Si2Bi", "space_group": "I4/mcm", "property": "orbital make-up of the electronic states", "method": {"name": "r²SCAN, with Löwdin's projections of the states", "program": "our DFT code", "known_error": "In our tests on 61 crystals, our DFT code and VASP agreed within 0.05 eV on a centre and 1 point on a share nine times in ten, but another choice of orbitals often changes a share by 10 to 60% of itself, and typically moves a centre by 0.1 eV, or by 0.3 for an early metal's d and 0.7 for a metal's p."}, "notes": ["Our DFT code projects the states on free atoms' orbitals, made orthogonal by Löwdin's method, and our own script averages over energy, so counts and shares are approximate.", "A shell's centre is the mean energy of the middle 80% of its filled states, over all its element's atoms, and its marks are the means around their 10% and 90% points. Its count includes its share of the bonds, so a formally empty shell has one too.", "Energies are from the Fermi level, and states are counted down to −17 eV. A shell may have gaps between its marks, so its centre is a mean and needn't be a level. Weight in a distant band can pull a mark far out, and the centre too.", "Densities of states are of both spins, and are converged to about 5%, except beside narrow peaks and in dips. Those at the Fermi level are averaged over about 0.1 eV, so beside a steep edge they take in its tail.", "The rest of the states lies in shells that aren't named, such as most elements' outer s, or in no orbital, as between the atoms. Most metals' empty p shells aren't projected on, so their neighbours' counts and shares take in part of that weight.", "The d shell of Sc is wide enough to take in part of the neighbours' states, so its weight in the filled states and at the Fermi level can be too high.", "These states are calculated without spin–orbit coupling, which would split Bi 6p.", "The remaining notes are on the crystal's structure and ground state.", "r²SCAN can give a metal moments that are too large, or that the real one lacks, and can choose the wrong order."], "structure": {"cell": {"a": 7.235, "c": 12.996}, "sites": [["Sc", "4c", 0, 0, 0], ["Sc", "16l", 0.1611, 0.6611, 0.1387], ["Si", "8h", 0.3634, 0.8634, 0], ["Bi", "4a", 0, 0, 0.25]], "relaxed_in": "r²SCAN", "starting_structure": "a calculated one from the Alexandria database"}, "values": {"filled_shells": {"Sc 3d": {"electrons_per_atom": 1.9, "centre_eV": -1.59, "lower_mark_eV": -5.1, "upper_mark_eV": -0.2}, "Si 3p": {"electrons_per_atom": 3.3, "centre_eV": -2.62, "lower_mark_eV": -4.7, "upper_mark_eV": -1.2}, "Bi 6s": {"electrons_per_atom": 1.6, "centre_eV": -11.73, "lower_mark_eV": -11.9, "upper_mark_eV": -10.5}, "Bi 6p": {"electrons_per_atom": 4.0, "centre_eV": -3.31, "lower_mark_eV": -4.5, "upper_mark_eV": -2.0}}, "states_at_the_fermi_level_per_eV_per_atom": 0.73, "mean_states_per_eV_per_atom_in_ranges_from_the_fermi_level": {"−1.5 to 0 eV": 0.51, "−0.3 to 0 eV": 1.01, "0 to 0.3 eV": 0.72, "0 to 1.5 eV": 0.76}, "shares_at_the_fermi_level_percent": {"Sc 3d": 85, "Si 3p": 5, "Bi 6p": 1, "the rest": 10}, "states_at_the_fermi_level_per_eV_per_atom_of_its_element": {"Sc 3d": 0.99, "Si 3p": 0.13, "Bi 6s": 0.007, "Bi 6p": 0.055}}, "ground_state": {"method": "r²SCAN", "program": "our DFT code", "energy_above_hull_meV_per_atom": 24, "magnetic_order": "ferromagnetic"}, "notes_on_the_results": {"notes": ["Within 1.5 eV of the Fermi level the density of states, per eV and atom and averaged over about 0.1 eV, is highest (1.18) at +0.55 eV. It stays above half of that from −0.58 to +0.97 eV. Within 1.5 eV of the Fermi level it is lowest (0.046) at −1.30 eV."]}, "run_times": {"this_property": ["Our DFT code, r²SCAN single point with density of states (16 atoms, 6×6×6 k-mesh, 11×11×11 k-mesh for the density of states, spin-polarised): 81 s on 16 vCPUs (AMD EPYC)."]}}